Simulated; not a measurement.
{"series": "Ions by the loss of X from Mn(OH)X, in the gas", "what_changes": "the ligand X", "about": "These values are gathered from the members' own records, and the series may have further members that aren't given here. A pair of members is compared in the methods that have both. The methods disagree on it if two put it in opposite orders, each by more than any stated margin, and it's otherwise too close to tell if one is within that margin. Signs are counted likewise. A percentage is null where the mean size is within the margin. Agreement between methods doesn't show that they're right.", "quantities": [{"quantity": "the threshold at 0 K of dissociative attachment, with the electron on what is lost, in eV", "methods_and_checks": ["A threshold is the least energy that an electron has to bring for the parts at rest, with no barrier or resonance calculated, and a negative one means that the step gives out energy. Single points in PySCF, in a triple-zeta basis with diffuse functions (quadruple zeta for CCSD(T)), on ωB97X-D3(BJ) structures, with a shared spin–orbit shift and, unless the value is vertical, zero-point energy. A member may never have been made. Each ion has the lowest form that any start reached. Other isomers weren't searched for, and may lie lower. Thresholds of attachment aren't checked against measurements."], "members": [{"member": "e⁻ + MnCp(OH) → Mn(OH) + Cp⁻ (X = Cp)", "ωB97M-V": 1.56, "PBE0-D3(BJ)": 1.45, "r²SCAN-D4": 1.4, "B2GP-PLYP-D3(BJ)": 1.46, "CCSD(T)": 1.58}, {"member": "e⁻ + Mn(EtCp)(OH) → Mn(OH) + EtCp⁻ (X = EtCp, ethylcyclopentadienyl)", "ωB97M-V": 1.61, "PBE0-D3(BJ)": 1.49, "r²SCAN-D4": 1.43, "B2GP-PLYP-D3(BJ)": 1.51}, {"member": "e⁻ + Mn(OH)2 → Mn(OH) + OH⁻ (X = OH, hydroxo)", "ωB97M-V": 2.69, "PBE0-D3(BJ)": 2.66, "r²SCAN-D4": 2.65, "B2GP-PLYP-D3(BJ)": 2.62, "CCSD(T)": 2.65}, {"member": "e⁻ + Mn(OH)(acac) → Mn(OH) + acac⁻ (X = acac, acetylacetonato)", "ωB97M-V": 1.78, "PBE0-D3(BJ)": 1.66, "r²SCAN-D4": 1.61, "B2GP-PLYP-D3(BJ)": 1.77}, {"member": "e⁻ + Mn(OH)(hfac) → Mn(OH) + hfac⁻ (X = hfac, hexafluoroacetylacetonato)", "ωB97M-V": 0.73, "PBE0-D3(BJ)": 0.62, "r²SCAN-D4": 0.56, "B2GP-PLYP-D3(BJ)": 0.72}, {"member": "e⁻ + Mn(OH)(Me-amd) → Mn(OH) + Me-amd⁻ (X = Me-amd, N,N'-dimethylacetamidinato)", "ωB97M-V": 2.21, "PBE0-D3(BJ)": 2.13, "r²SCAN-D4": 2.02, "B2GP-PLYP-D3(BJ)": 2.2}], "agreement": {"margin": 0.05, "all methods": {"on_each_member's_sign": {"agree": 6, "disagree": 0}, "on_each_pair's_order": {"agree": 14, "disagree": 0, "too_close_to_tell": 1}}, "PBE0-D3(BJ) against ωB97M-V": {"on_each_member's_sign": {"agree": 6, "disagree": 0}, "on_each_pair's_order": {"agree": 14, "disagree": 0, "too_close_to_tell": 1}, "mean_difference": -0.095, "mean_absolute_difference_as_percent_of_the_mean_size": 5.4, "mean_absolute_difference_in_changes_between_members_as_percent_of_their_mean_size": 4.8}, "r²SCAN-D4 against ωB97M-V": {"on_each_member's_sign": {"agree": 6, "disagree": 0}, "on_each_pair's_order": {"agree": 14, "disagree": 0, "too_close_to_tell": 1}, "mean_difference": -0.152, "mean_absolute_difference_as_percent_of_the_mean_size": 8.6, "mean_absolute_difference_in_changes_between_members_as_percent_of_their_mean_size": 6.8}, "B2GP-PLYP-D3(BJ) against ωB97M-V": {"on_each_member's_sign": {"agree": 6, "disagree": 0}, "on_each_pair's_order": {"agree": 14, "disagree": 0, "too_close_to_tell": 1}, "mean_difference": -0.05, "mean_absolute_difference_as_percent_of_the_mean_size": 2.8, "mean_absolute_difference_in_changes_between_members_as_percent_of_their_mean_size": 6.5}, "CCSD(T) against ωB97M-V": {"on_each_member's_sign": {"agree": 2, "disagree": 0}, "on_each_pair's_order": {"agree": 1, "disagree": 0}, "mean_difference": -0.01, "mean_absolute_difference_as_percent_of_the_mean_size": 1.4, "mean_absolute_difference_in_changes_between_members_as_percent_of_their_mean_size": 5.3}}}, {"quantity": "the threshold at 0 K of dissociative ionisation, in eV", "methods_and_checks": ["A threshold is the least energy that an electron has to bring for the parts at rest, with no barrier or resonance calculated, and a negative one means that the step gives out energy. Single points in PySCF, in a triple-zeta basis with diffuse functions (quadruple zeta for CCSD(T)), on ωB97X-D3(BJ) structures, with a shared spin–orbit shift and, unless the value is vertical, zero-point energy. A member may never have been made. Each ion has the lowest form that any start reached. Other isomers weren't searched for, and may lie lower. The check that follows covers only the members that are marked as within it. On 16 measured thresholds of dissociative ionisation (of halomethanes, three hydrides and three carbonyls), ωB97M-V is off by a mean of 0.25 eV (2.1%), which passes the limit of 3% that was set beforehand, as do its trends."], "members": [{"member": "e⁻ + MnCp(OH) → Mn(OH)⁺ + Cp + 2 e⁻ (X = Cp)", "ωB97M-V": 10.7, "PBE0-D3(BJ)": 10.66, "r²SCAN-D4": 10.65, "B2GP-PLYP-D3(BJ)": 10.75, "CCSD(T)": 10.92}, {"member": "e⁻ + Mn(EtCp)(OH) → Mn(OH)⁺ + EtCp + 2 e⁻ (X = EtCp, ethylcyclopentadienyl)", "ωB97M-V": 10.64, "PBE0-D3(BJ)": 10.58, "r²SCAN-D4": 10.56, "B2GP-PLYP-D3(BJ)": 10.69}, {"member": "e⁻ + Mn(OH)2 → Mn(OH)⁺ + OH + 2 e⁻ (X = OH, hydroxo)", "ωB97M-V": 11.75, "PBE0-D3(BJ)": 11.72, "r²SCAN-D4": 11.83, "B2GP-PLYP-D3(BJ)": 11.81, "CCSD(T)": 11.96}, {"member": "e⁻ + Mn(OH)(acac) → Mn(OH)⁺ + acac + 2 e⁻ (X = acac, acetylacetonato)", "ωB97M-V": 11.85, "PBE0-D3(BJ)": 11.82, "r²SCAN-D4": 11.88, "B2GP-PLYP-D3(BJ)": 12.03}, {"member": "e⁻ + Mn(OH)(hfac) → Mn(OH)⁺ + hfac + 2 e⁻ (X = hfac, hexafluoroacetylacetonato)", "ωB97M-V": 12.09, "PBE0-D3(BJ)": 12.08, "r²SCAN-D4": 12.14, "B2GP-PLYP-D3(BJ)": 12.34}, {"member": "e⁻ + Mn(OH)(Me-amd) → Mn(OH)⁺ + Me-amd + 2 e⁻ (X = Me-amd, N,N'-dimethylacetamidinato)", "ωB97M-V": 11.25, "PBE0-D3(BJ)": 11.18, "r²SCAN-D4": 11.15, "B2GP-PLYP-D3(BJ)": 11.43}], "agreement": {"margin": 0.05, "all methods": {"on_each_member's_sign": {"agree": 6, "disagree": 0}, "on_each_pair's_order": {"agree": 14, "disagree": 0, "too_close_to_tell": 1}}, "PBE0-D3(BJ) against ωB97M-V": {"on_each_member's_sign": {"agree": 6, "disagree": 0}, "on_each_pair's_order": {"agree": 15, "disagree": 0}, "mean_difference": -0.04, "mean_absolute_difference_as_percent_of_the_mean_size": 0.4, "mean_absolute_difference_in_changes_between_members_as_percent_of_their_mean_size": 3.6}, "r²SCAN-D4 against ωB97M-V": {"on_each_member's_sign": {"agree": 6, "disagree": 0}, "on_each_pair's_order": {"agree": 14, "disagree": 0, "too_close_to_tell": 1}, "mean_difference": -0.0117, "mean_absolute_difference_as_percent_of_the_mean_size": 0.6, "mean_absolute_difference_in_changes_between_members_as_percent_of_their_mean_size": 12.2}, "B2GP-PLYP-D3(BJ) against ωB97M-V": {"on_each_member's_sign": {"agree": 6, "disagree": 0}, "on_each_pair's_order": {"agree": 15, "disagree": 0}, "mean_difference": 0.128, "mean_absolute_difference_as_percent_of_the_mean_size": 1.1, "mean_absolute_difference_in_changes_between_members_as_percent_of_their_mean_size": 13.5}, "CCSD(T) against ωB97M-V": {"on_each_member's_sign": {"agree": 2, "disagree": 0}, "on_each_pair's_order": {"agree": 1, "disagree": 0}, "mean_difference": 0.215, "mean_absolute_difference_as_percent_of_the_mean_size": 1.9, "mean_absolute_difference_in_changes_between_members_as_percent_of_their_mean_size": 1.0}}}, {"quantity": "the threshold at 0 K of dissociative attachment, with the electron on what remains, in eV", "methods_and_checks": ["A threshold is the least energy that an electron has to bring for the parts at rest, with no barrier or resonance calculated, and a negative one means that the step gives out energy. Single points in PySCF, in a triple-zeta basis with diffuse functions (quadruple zeta for CCSD(T)), on ωB97X-D3(BJ) structures, with a shared spin–orbit shift and, unless the value is vertical, zero-point energy. A member may never have been made. Each ion has the lowest form that any start reached. Other isomers weren't searched for, and may lie lower. Thresholds of attachment aren't checked against measurements."], "members": [{"member": "e⁻ + MnCp(OH) → Mn(OH)⁻ + Cp (X = Cp)", "ωB97M-V": 2.24, "PBE0-D3(BJ)": 2.36, "r²SCAN-D4": 2.35, "B2GP-PLYP-D3(BJ)": 2.36, "CCSD(T)": 2.39}, {"member": "e⁻ + Mn(EtCp)(OH) → Mn(OH)⁻ + EtCp (X = EtCp, ethylcyclopentadienyl)", "ωB97M-V": 2.17, "PBE0-D3(BJ)": 2.28, "r²SCAN-D4": 2.26, "B2GP-PLYP-D3(BJ)": 2.3}, {"member": "e⁻ + Mn(OH)2 → Mn(OH)⁻ + OH (X = OH, hydroxo)", "ωB97M-V": 3.29, "PBE0-D3(BJ)": 3.42, "r²SCAN-D4": 3.53, "B2GP-PLYP-D3(BJ)": 3.41, "CCSD(T)": 3.43}, {"member": "e⁻ + Mn(OH)(acac) → Mn(OH)⁻ + acac (X = acac, acetylacetonato)", "ωB97M-V": 3.39, "PBE0-D3(BJ)": 3.52, "r²SCAN-D4": 3.58, "B2GP-PLYP-D3(BJ)": 3.64}, {"member": "e⁻ + Mn(OH)(hfac) → Mn(OH)⁻ + hfac (X = hfac, hexafluoroacetylacetonato)", "ωB97M-V": 3.62, "PBE0-D3(BJ)": 3.79, "r²SCAN-D4": 3.84, "B2GP-PLYP-D3(BJ)": 3.95}, {"member": "e⁻ + Mn(OH)(Me-amd) → Mn(OH)⁻ + Me-amd (X = Me-amd, N,N'-dimethylacetamidinato)", "ωB97M-V": 2.79, "PBE0-D3(BJ)": 2.88, "r²SCAN-D4": 2.85, "B2GP-PLYP-D3(BJ)": 3.04}], "agreement": {"margin": 0.05, "all methods": {"on_each_member's_sign": {"agree": 6, "disagree": 0}, "on_each_pair's_order": {"agree": 14, "disagree": 0, "too_close_to_tell": 1}}, "PBE0-D3(BJ) against ωB97M-V": {"on_each_member's_sign": {"agree": 6, "disagree": 0}, "on_each_pair's_order": {"agree": 15, "disagree": 0}, "mean_difference": 0.125, "mean_absolute_difference_as_percent_of_the_mean_size": 4.3, "mean_absolute_difference_in_changes_between_members_as_percent_of_their_mean_size": 4.2}, "r²SCAN-D4 against ωB97M-V": {"on_each_member's_sign": {"agree": 6, "disagree": 0}, "on_each_pair's_order": {"agree": 14, "disagree": 0, "too_close_to_tell": 1}, "mean_difference": 0.152, "mean_absolute_difference_as_percent_of_the_mean_size": 5.2, "mean_absolute_difference_in_changes_between_members_as_percent_of_their_mean_size": 12.2}, "B2GP-PLYP-D3(BJ) against ωB97M-V": {"on_each_member's_sign": {"agree": 6, "disagree": 0}, "on_each_pair's_order": {"agree": 15, "disagree": 0}, "mean_difference": 0.2, "mean_absolute_difference_as_percent_of_the_mean_size": 6.9, "mean_absolute_difference_in_changes_between_members_as_percent_of_their_mean_size": 13.9}, "CCSD(T) against ωB97M-V": {"on_each_member's_sign": {"agree": 2, "disagree": 0}, "on_each_pair's_order": {"agree": 1, "disagree": 0}, "mean_difference": 0.145, "mean_absolute_difference_as_percent_of_the_mean_size": 5.2, "mean_absolute_difference_in_changes_between_members_as_percent_of_their_mean_size": 1.0}}}]}